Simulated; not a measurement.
{"formula": "AgIn5Sn", "space_group": "C2/c", "property": "electric field gradients and quadrupole couplings", "method": {"name": "r²SCAN", "program": "dft", "known_error": "In our tests on 74 crystals, 83 quadrupole couplings of various elements lay typically 10% from the measured ones, and within 25% four times in five, though small ones can be far off."}, "notes": ["The gradients are for atoms at rest. Vzz is the tensor's principal value of largest size. A coupling is the size of eQVzz/h, for the isotope's tabulated quadrupole moment Q (Stone, IAEA, INDC(NDS)-0833, 2021). A site's number counts its element's sites in the structure's order.", "Spin–orbit coupling is left out, which can move the gradients at and beside In and Sn. In our tests it moved some heavy elements' by next to nothing, and Bi's in Bi₂Se₃ by over half.", "The remaining notes are on the crystal's structure and ground state.", "r²SCAN puts grey tin, the reference for Sn, about 0.1 eV per atom too far below white tin, the metal (against the real difference in Mehl et al., arXiv:2010.07168). So a metal's formation energy can be about 0.1 eV too high for each Sn atom, as our fit to measured intermetallics also finds, with a wide scatter. That changes its energy above the hull only where elemental Sn is a competing phase."], "caution": "Some of these results are doubtful; see the notes after them.", "structure": {"cell": {"a": 11.327, "b": 10.484, "c": 6.074, "beta": 97.31}, "sites": [["Ag", "4a", 0, 0, 0], ["In", "4e", 0, 0.2378, 0.25], ["In", "8f", 0.1439, 0.2042, 0.836], ["In", "8f", 0.2523, 0.0795, 0.444], ["Sn", "4e", 0, 0.5286, 0.25]], "relaxed_in": "r²SCAN", "starting_structure": "a calculated one from the Alexandria database"}, "values": {"sites": {"Ag": {"Vzz_1e21_V_per_m2": 2.26, "asymmetry": 0.52}, "In1": {"Vzz_1e21_V_per_m2": 10.1, "asymmetry": 0.89, "Vzz_axis": "at 77° to its shortest bond (to Ag)", "isotope": "115In", "quadrupole_coupling_size_MHz": 189, "highest_NQR_line_MHz": 29.4}, "In2": {"Vzz_1e21_V_per_m2": -5.56, "asymmetry": 0.31, "Vzz_axis": "at 18° to its shortest bond (to Ag)", "isotope": "115In", "quadrupole_coupling_size_MHz": 104, "highest_NQR_line_MHz": 17.2}, "In3": {"Vzz_1e21_V_per_m2": -6.75, "asymmetry": 0.81, "Vzz_axis": "towards a neighbouring Sn", "isotope": "115In", "quadrupole_coupling_size_MHz": 126, "highest_NQR_line_MHz": 19.8}, "Sn": {"Vzz_1e21_V_per_m2": 4.35, "asymmetry": 0.36}}}, "ground_state": {"method": "r²SCAN", "program": "dft", "energy_above_hull_meV_per_atom": 76, "magnetic_order": "none"}, "notes_on_the_results": {"notes": ["At In1, a coarser mesh of k-points changes the gradient by 6%.", "At In2, a coarser mesh of k-points changes the gradient by 9%.", "At In3, a coarser mesh of k-points changes the gradient by 5%.", "By Löwdin's projections, In1's p orbital along the axis of Vzz holds 0.48 electrons, and the two across it 0.65 each on average; In2's p orbital along the axis of Vzz holds 0.70 electrons, and the two across it 0.61 each on average; In3's p orbital along the axis of Vzz holds 0.65 electrons, and the two across it 0.54 each on average. These counts move charge from anions to cations, so they compare only between sites with like neighbours, and to about 0.03 electron. In our tests an imbalance of under 0.2 electron followed the gradient poorly.", "At Ag and Sn, a coarser mesh of k-points may change the gradient by up to a quarter, or by 0.04 × 10²¹ V/m² where it is small.", "Where the asymmetry is near 1, Vzz's sign and axis say little."]}, "run_times": {"this_property": ["r²SCAN single point with electric field gradients, 2 runs (14 atoms): 13 s (256 k-points) and 25 s (540 k-points) on 16 vCPUs (AMD EPYC).", "r²SCAN single point (14 atoms, 256 k-points): 24 s on 16 vCPUs (AMD EPYC).", "Together these used 17 vCPU-minutes."]}}